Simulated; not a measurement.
{"formula": "Bi2S3", "space_group": "Pnma", "property": "relaxed structure and ground state", "method": {"name": "PBE", "program": "VASP 6.6.1", "in_general": "The crystal is relaxed with density functional theory in VASP, a plane-wave PAW code, using PBE, a GGA functional, with spin. DFT starts from a learned potential's guess (PET-MAD or PET-OMat) where that lies near the starting structure, and from the starting structure too where the guess goes far. A few collinear magnetic orders are tried wherever a moment survives, and the relaxation keeps the starting symmetry unless such an order lowers it. All this is at 0 K, for perfectly ordered crystals, without zero-point energy, spin–orbit coupling, a Hubbard U or long-range dispersion forces. VASP gives the energies, forces and stresses, and our own optimiser moves the atoms and the cell, with the stress corrected for the finite cutoff.", "caveats": ["Spin–orbit coupling, which is left out, may narrow or close this gap. In our tests on 266 insulators with bismuth, pooled over methods from PBE and r²SCAN to hybrids and G₀W₀, it took 0.45 eV off the gap in the median, and up to 1.7."]}, "values": {"volume_Å3_per_atom": 26.69, "density_g_per_cm3": 6.4, "formation_energy_eV_per_atom": -0.352, "band_gap_eV": 1.39, "least_direct_gap_eV": 1.39, "magnetic_order": "none"}, "structure": {"cell": {"a": 11.865, "b": 4.019, "c": 11.191}, "sites": [["Bi", "4c", 0.0213, 0.25, 0.1728], ["Bi", "4c", 0.3462, 0.25, 0.9674], ["S", "4c", 0.0468, 0.25, 0.63], ["S", "4c", 0.2097, 0.25, 0.3097], ["S", "4c", 0.3776, 0.25, 0.5538]], "relaxed_in": "PBE", "starting_structure": "a measured one from the Crystallography Open Database", "before_relaxation": {"space_group": "Pnma", "cell": {"a": 11.354, "b": 3.991, "c": 11.188}, "sites": [["Bi", "4c", 0.0167, 0.25, 0.1744], ["Bi", "4c", 0.3408, 0.25, 0.9659], ["S", "4c", 0.0492, 0.25, 0.6287], ["S", "4c", 0.2171, 0.25, 0.308], ["S", "4c", 0.3752, 0.25, 0.5575]]}}, "measured": ["Measured at an unlisted temperature: a = 11.354 Å, b = 3.991 Å and c = 11.188 Å (Kyono and Kimata, American Mineralogist 89, 932, 2004; COD 9003474). The relaxed volume is 5.3% larger. In the measured cell, the relaxed fractional coordinates put every atom within 0.09 Å of its measured place."], "notes_on_the_results": {"notes": ["Relaxed Bi₂S₃: space group Pnma, 20 atoms in the primitive cell, 26.69 Å³ per atom, 6.40 g/cm³", "Neighbours: Bi1 has 6 S (3 at 2.69 to 2.71 and 3 at 3.06 to 3.09 Å) [1 more S at 3.70 Å]. Bi2 has 5 S (1 at 2.62, 2 at 2.76 and 2 at 2.99 Å) [2 more S at 3.47 Å]. S1 has 5 Bi (1 at 2.62, 2 at 2.99 and 2 at 3.09 Å). S2 has 3 Bi (1 at 2.71 and 2 at 2.76 Å). S3 has 3 Bi (2 at 2.69 and 1 at 3.06 Å, the nearest two 97° apart).", "The strongest bonds, judged by their lengths, form layers, and the shortest contact between those is S–S at 3.38 Å.", "Formation energy: −0.352 eV per atom, from rhombohedral Bi (space group R-3m) and orthorhombic S₈ (space group Fddd).", "Magnetism: no moments survive from a start with parallel spins.", "Band gap (PBE): 1.39 eV, direct, at a point near k = (0, 0, 0.22). Spin–orbit coupling, which is left out, may narrow or close this gap. In our tests on 266 insulators with bismuth, pooled over methods from PBE and r²SCAN to hybrids and G₀W₀, it took 0.45 eV off the gap in the median, and up to 1.7. Here k is in the reciprocal axes of the conventional cell."]}, "run_times": {"this_calculation": ["VASP, PBE single point (20 atoms, 12 k-points, spin-polarised, light settings): 6.2 min on 32 vCPUs (AMD EPYC).", "The learned potential PET-OMat, finite-difference Hessian to precondition DFT's relaxation, 2 runs (20 atoms): 6 to 11 s each on 4 vCPUs (AMD EPYC).", "VASP, PBE relaxation, 2 runs (20 atoms): 3.7 min (12 k-points, 4 steps) and 6.0 min (40 k-points, 3 steps) on 32 vCPUs.", "VASP, PBE single point with band energies (20 atoms, 20 k-points, bands at 124 k-points): 33 min on 32 vCPUs (AMD EPYC).", "Together these used 26 vCPU-hours."]}}